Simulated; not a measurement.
{"formula": "NaSrBiO3", "space_group": "P2_1/m", "property": "spin–orbit splittings at the band edges", "method": {"name": "r²SCAN with spin–orbit coupling", "program": "dft", "known_error": "In our tests on 11 semiconductors with no atom heavier than tellurium, r²SCAN's split-off energies were typically 5% under the measured ones (in Carrier and Wei, arXiv:cond-mat/0403409), while its gaps are usually too narrow, and its spin splittings have had only one test against measurement (Sakano et al., arXiv:1205.3005)."}, "notes": ["The bands, and so the gap, were made self-consistent with spin–orbit coupling, with no atom moved.", "The crystal has an inversion, which with time reversal keeps every level twofold, so no band's spins are split.", "Coordinates of k are in the reciprocal axes of the conventional cell.", "The remaining notes are on the crystal's structure and ground state.", "With spin–orbit coupling a gap in r²SCAN is usually too narrow, so it needn't be nearer the real one than the gap without."], "values": {"r²SCAN_gap_without_the_coupling_eV": 2.69, "r²SCAN_gap_with_the_coupling_eV": 2.41, "valence_top_at": "near k = (0, 0.35, 0)", "conduction_bottom_at": "near k = (0.35, 0, 0.06)", "valence_spin_splitting_meV": 0, "valence_spin_splitting_coefficient_α_eV_Å": 0, "conduction_spin_splitting_meV": 0, "conduction_spin_splitting_coefficient_α_eV_Å": 0}, "structure": {"cell": {"a": 6.46, "b": 3.503, "c": 8.65, "beta": 94.8}, "sites": [["Na", "2e", 0.2083, 0.25, 0.0118], ["Sr", "2e", 0.5851, 0.25, 0.3204], ["Bi", "2e", 0.8994, 0.25, 0.6767], ["O", "2e", 0.2838, 0.25, 0.4846], ["O", "2e", 0.6447, 0.25, 0.8158], ["O", "2e", 0.9275, 0.25, 0.1795]], "relaxed_in": "r²SCAN", "starting_structure": "a calculated one from the Alexandria database"}, "ground_state": {"method": "r²SCAN", "program": "dft", "energy_above_hull_meV_per_atom": 53, "magnetic_order": "none"}, "notes_on_the_results": {"notes": ["Without the coupling, neither edge is a threefold level that lies clear of the other bands, so no split-off energy is given.", "The remaining notes are on the crystal's structure and ground state.", "Without spin–orbit coupling, a wide gap in r²SCAN of an oxide of Bi is typically within about 10% of the measured edge of absorption."]}, "run_times": {"this_property": ["r²SCAN+SOC single point with band energies (12 atoms, 48 k-points, with a search for the band edges over many further k-points): 10 s on 16 vCPUs (AMD EPYC)."]}}